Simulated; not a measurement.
{"formula": "LaZnAsO", "space_group": "P4/nmm", "property": "core-level shift in X-ray photoemission", "of": {"line": "As 3d", "reference": "arsenic, in space group 166"}, "method": {"name": "r²SCAN without spin–orbit coupling, with a core electron taken out of one atom in a supercell of 64 atoms, and the valence electrons relaxed (ΔSCF). Our own script subtracts the reference crystal's result", "program": "VASP 6.6.1, with our DFT code and pydefect 0.10.1 for a charged supercell's images", "known_error": "In our tests on 16 lines of oxides with a gap, 11 shifts were 0.4 to 1.5 eV above the measured ones, by 1.1 on average, and the others, which were Ti's and those of the narrow-gap Bi₂O₂Se, were up to 0.8 below them."}, "notes": ["The hole leaves the supercell charged. The screening part includes a correction of +0.22 eV for its periodic images, with the electrons' permittivity of 7.3 to 9.6 that our DFT code gives in r²SCAN.", "Counted from the valence band's top, as the known error's measurements of such crystals are too, a shift tells as much of that top as of the atom's charge. Counted from the Fermi level, as most spectra are, the line would lie higher by up to that top's real distance from the conduction band. The top is r²SCAN's, whose error differs between kinds of state, so a small shift between two crystals with unlike tops may be the functional's.", "A positive shift is a higher binding energy than the reference's. The initial-state part is from the level's depth in the ground state, and the screening part is positive where the hole is screened less well than in the reference. Satellites, vibrations and surfaces are left out.", "The level's depth is from the crystal's own cell, and the screening part from two runs of the supercell with the same settings, with the hole and without. There the hole's atom is a species of its own, and the others may have softer PAW files.", "The reference was calculated at its measured structure."], "caution": "Some of these results are doubtful; see the notes after them.", "values": {"binding_energy_from_the_valence_band_top_eV": 40.16, "binding_energy_shift_eV": -1.54, "initial_state_part_eV": -1.85, "screening_part_eV": 0.31, "counted_from": "the valence band's top", "reference_counted_from": "the Fermi level"}, "structure": {"origin_choice": 2, "cell": {"a": 4.09, "c": 9.109}, "sites": [["La", "2c", 0.25, 0.25, 0.3662], ["Zn", "2a", 0.75, 0.25, 0], ["As", "2c", 0.25, 0.25, 0.8314], ["O", "2b", 0.75, 0.25, 0.5]], "relaxed_in": "r²SCAN", "starting_structure": "a calculated one from the Materials Project"}, "ground_state": {"method": "r²SCAN", "program": "our DFT code", "energy_above_hull_meV_per_atom": 0, "magnetic_order": "none"}, "notes_on_the_results": {"notes": ["In the supercell of the reference, arsenic, the hole raises the Fermi level by 0.2 eV, so these energies may all be too low by up to that much.", "The remaining notes are on the crystal's structure and ground state.", "At its size, the gap in r²SCAN is typically 20 to 40% too narrow, by our tests, and can be under half the real one."]}, "run_times": {"this_property": ["Our DFT code, r²SCAN DFPT permittivity and Born charges with their ground state (8 atoms, 216 k-points, further k-points of its own for the field's response): 21 s on 16 vCPUs (AMD EPYC).", "pydefect, image-charge correction: 1 s on 4 vCPUs (Intel Xeon).", "Its runs, timed or not, include those on its reference."]}}